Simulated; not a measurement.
{"formula": "Cs2RbAs2Cl9", "space_group": "P-3m1", "property": "lattice thermal conductivity", "of": {"temperature_K": 600}, "method": {"name": "the phonons' Boltzmann equation with three-phonon, four-phonon and isotope scattering, and wave-like tunnelling between branches, on forces from r²SCAN+rVV10", "program": "The DFT code, phono3py 4.13 and FourPhonon 1.3, with our own scripts for the force constants", "known_error": "In our tests near 300 K, some in PBEsol, crystals that were too anharmonic for this method or had imaginary modes came out at 0.3 to 4 times the measured value."}, "notes": ["Cs and Rb are ordered here on sites with like surroundings, over which a real sample may mix them at random. The conductivity is the ordered model's. Scattering by disorder is left out, so the disordered alloy's may be several times lower, above all where it mixes unlike masses.", "An element's sites are numbered in the order in which the structure lists them.", "Wavevectors q are in the reciprocal axes of the conventional cell.", "The remaining notes are on the crystal's structure and ground state.", "The gap of a halide in r²SCAN+rVV10 is typically 25 to 35% too narrow, by our tests."], "caution": "Some of these results are doubtful; see the notes after them.", "structure": {"cell": {"a": 7.238, "c": 8.927}, "sites": [["Cs", "2d", "1/3", "2/3", 0.3266], ["Rb", "1a", 0, 0, 0], ["As", "2d", "1/3", "2/3", 0.8136], ["Cl", "3e", 0.5, 0, 0], ["Cl", "6i", 0.1757, 0.8243, 0.6722]], "relaxed_in": "r²SCAN+rVV10", "starting_structure": "a calculated one, made by putting other elements into a structure from the Materials Project or the Crystallography Open Database and relaxing it with the learned potential PET-OMat"}, "values": {"conductivity_W_per_m_K": null}, "ground_state": {"method": "r²SCAN+rVV10", "program": "dft", "energy_above_hull_meV_per_atom": 3, "magnetic_order": "none"}, "notes_on_the_results": {"notes": ["The conductivity isn't settled, since in displacements as large as thermal motion's at 600 K the cubic forces are 34.9% of the harmonic ones, and we trust force constants of the lattice at rest only up to 30%. The fitted force constants give no imaginary phonon.", "Its phonons' widths are on average 27.3% of their frequencies, counting none as over 100%, where we trust this perturbation theory only up to 8%. Without four-phonon scattering, whose calculated rates are unsure once they are so high, the mean width would be 13.2%. The solution itself came to 0.34 W/(m K), as a mean over directions. That and the figures below may be far off, and count as no values. In our tests, crystals that were too anharmonic mostly came out at 0.4 to 0.9 times their measured conductivities, but CuI at 4 times. The force constants were fitted to the forces in 86 randomly displaced supercells, with Born charges found by perturbation theory with r²SCAN.", "By direction, the solution came to 0.33 W/(m K) in the plane of a and b, and 0.34 along c.", "The heat capacity is 1.42 MJ/(m³ K). In displacements as large as classical thermal motion's, the cubic forces are 35% of the harmonic ones. The strongest bonds set that figure, which says little of a loosely held atom. Over all the modes, most of which carry little heat, the phonons' widths are on average 27.3% of their frequencies, and would be 13.2% without four-phonon scattering. Four-phonon collisions make 29% of the scattering of those that carry the heat.", "Half of the heat is carried by phonons below 27 cm⁻¹, and nine tenths below 214, in a spectrum that reaches 317. Half is carried by free paths of over 2.1 nm, in modes that hold 0.91% of the heat capacity. Half is carried by phonons that are faster than 1.6 km/s, and half by those that live longer than 1.4 ps. These medians follow whichever modes still carry the heat, so more scattering can raise them.", "By frequency, in steps of 50 cm⁻¹ from zero, the shares of the heat are 67, 9, 4, 7, 5 and 6%, with 1% above 300. By branch, counted from the lowest at each wavevector, the first 6 carry 20, 24, 22, 1, 0 and 0%, and the other 36 together 33%.", "These are the 8 modes with the largest shares of the heat on this mesh of 567 wavevectors, each with its number of equivalent wavevectors, its frequency, speed and lifetime, and their joint share: branch 3 at q = (1/9, 0, 0), ×6, 18 cm⁻¹, 3.0 km/s, 3.6 ps, 5.6%; branch 1 at q = (1/9, 0, 0), ×6, 10 cm⁻¹, 1.6 km/s, 11 ps, 5.2%; branch 3 at q = (0, 1/9, 1/7), ×6, 24 cm⁻¹, 2.9 km/s, 2.8 ps, 3.5%; branch 3 at q = (0, 0, 1/7), ×2, 18 cm⁻¹, 3.3 km/s, 5.0 ps, 3.1%; branch 3 at q = (1/9, 0, 1/7), ×6, 24 cm⁻¹, 2.8 km/s, 2.5 ps, 2.9%; branch 2 at q = (1/9, 0, 0), ×6, 10 cm⁻¹, 1.6 km/s, 5.4 ps, 2.5%; branch 2 at q = (1/9, 0, 1/7), ×6, 15 cm⁻¹, 1.9 km/s, 3.6 ps, 1.9%; branch 3 at q = (1/9, 1/9, 1/7), ×12, 33 cm⁻¹, 2.4 km/s, 1.2 ps, 1.8%. The modes nearest Γ also stand for the longer waves that the mesh misses, so their shares, and those of the lowest frequencies, depend on the mesh. The four-phonon rates are sampled at random, so the lifetime and share of a mode that is scattered mostly that way can be far off.", "It would be 18% higher without four-phonon scattering, the same with one isotope of each element, and the same by relaxation times. Tunnelling between modes gives 67% of it, or 0.22 W/(m K), which is left out of the shares of the heat above. Our own correction for the longest sound waves, which phono3py's mesh samples poorly, gives 5% of the conductivity. In grains of 100 nm, whose walls scatter every phonon, it is 0.33 W/(m K), or 97% as much. That includes 0.22 W/(m K) of tunnelling, which was calculated again with the walls' scattering added to the modes' widths. Of the heat in those grains, tunnelling aside, half is carried below 29 cm⁻¹ and nine tenths below 217, and the lowest three branches carry 63%. Tunnelling isn't calculated again for the mean values without four-phonon scattering and with one isotope of each element, but is held at 0.22 W/(m K).", "By the fitted force constants, the lowest optical mode at Γ is 42 cm⁻¹, moving the atoms mostly along c, with 87% of its kinetic energy on Rb; and the lowest mode of the waves that double the cell, at A, is 21 cm⁻¹, moving the atoms mostly perpendicular to c, with 35% of its kinetic energy on Cl (20% on Cl1 and 15% on Cl2), 27% on Cs, 20% on As and 18% on Rb. Under 40 cm⁻¹ the fit can be off by tens of cm⁻¹, and can hide a weak instability. A mode can be low because its atoms are heavy, so these shares needn't show which atom is held most loosely.", "At 600 K its phonons are strongly damped. Heat then also shifts their frequencies, which is left out, and can change the value by a third or more.", "A separate calculation of its harmonic spectrum, by frozen waves, found no imaginary mode at its own wavevectors."]}, "run_times": {"this_property": ["Drawing of randomly displaced supercells: 1 s on 4 vCPUs (Intel Xeon).", "r²SCAN+rVV10 single point, 86 runs: from 4 s (56 atoms, 2 k-points) to 27 s (70 atoms, 4 k-points) on 16 vCPUs, summing to 16 min.", "r²SCAN+rVV10 single point, 4 runs (42 atoms, 2 k-points): 21 to 22 s each on 4 vCPUs (Intel Xeon), summing to 85 s.", "r²SCAN DFPT permittivity and Born charges with their ground state (14 atoms, 36 k-points, further k-points of its own for the field's response): 26 s on 16 vCPUs (Intel Xeon).", "phono3py and FourPhonon, phonon Boltzmann transport with three-phonon scattering and randomly sampled four-phonon processes, after a fit of force constants to given forces (14 atoms, 567 three-phonon q-points): 3.5 min on 16 vCPUs (Intel Xeon).", "Together these used 5.3 vCPU-hours."]}}